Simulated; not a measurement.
{"title": "H₂O adding across the Si–N back bond (to *NH) of (*N)₂(*NH)SiF, on β-Si₃N₄(0001) with 6.0 NH₂ and 6.0 NH per nm²", "sort": "addition across a back bond", "process": "chemical etching, by neutral molecules or atoms in a vacuum, with no ions, light or solvent", "equation": "(*N)₂(*NH)SiF + H₂O(g) → (*N)₂SiF(OH)···*NH₂", "notation": "A star marks an atom that is bound to the rest of the solid, a dot a dangling bond, and (g) one molecule or atom in the gas.", "surface": "β-Si₃N₄(0001) with 6.0 NH₂ and 6.0 NH per nm². On the reacting Si atom, F took the place of NH₂.", "molecules": ["H₂O, water"], "series": [{"series": "A molecule breaks one of a surface atom's bonds (the proton's relay: none; the surface: β-Si₃N₄(0001) with 6.0 NH₂ and 6.0 NH per nm²; the site: 1; the bond: to *NH (a back bond); the atom's end groups: F; the atom's bonds to the solid: 3)", "what_changes": "the etchant", "here": "H₂O"}, {"series": "A molecule breaks one of a surface atom's bonds (the etchant: H₂O; the surface: β-Si₃N₄(0001) with 6.0 NH₂ and 6.0 NH per nm²; the site: 1; the bond: to *NH (a back bond); the atom's end groups: F; the atom's bonds to the solid: 3)", "what_changes": "the proton's relay", "here": "none"}, {"series": "A molecule breaks one of a surface atom's bonds (the etchant: H₂O; the proton's relay: none; the surface: β-Si₃N₄(0001) with 6.0 NH₂ and 6.0 NH per nm²; the site: 1; the atom's end groups: F; the atom's bonds to the solid: 3; the kind of bond: one to the solid)", "what_changes": "the bond", "here": "to *NH (a back bond)"}, {"series": "A molecule breaks one of a surface atom's bonds (the etchant: H₂O; the proton's relay: none; the surface: β-Si₃N₄(0001) with 6.0 NH₂ and 6.0 NH per nm²; the site: 1; the bond: to *NH (a back bond); the atom's bonds to the solid: 3)", "what_changes": "the atom's end groups", "here": "F"}, {"series": "A molecule breaks one of a surface atom's bonds (the etchant: H₂O; the proton's relay: none; the surface: β-Si₃N₄(0001) with 6.0 NH₂ and 6.0 NH per nm²; the site: 1; the bond: to *NH (a back bond); the atom's end groups: F; the atom's bonds to the solid: 3)", "what_changes": "the reacting element", "here": "Si"}, {"series": "A molecule breaks one of a surface atom's bonds (the etchant: H₂O; the proton's relay: none; the surface: β-Si₃N₄(0001) with 6.0 NH₂ and 6.0 NH per nm²; the site: 1; the bond: to *NH (a back bond); the atom's end groups: F; the atom's bonds to the solid: 3)", "what_changes": "the strain, in %", "here": "0"}, {"series": "A molecule breaks one of a surface atom's bonds (the etchant: H₂O; the proton's relay: none; the atom's end groups: F; the atom's bonds to the solid: 3; the kind of bond: one to the solid)", "what_changes": "the surface and its site, and where an atom has unlike bonds the one that breaks", "here": "β-Si₃N₄(0001) with 6.0 NH₂ and 6.0 NH per nm²; site 1; (*N)₂(*NH)SiF; bond to *NH (a back bond)"}, {"series": "A molecule breaks one of a surface atom's bonds (the etchant: H₂O; the proton's relay: none; the surface: β-Si₃N₄(0001) with 6.0 NH₂ and 6.0 NH per nm²; the site: 1; the atom's end groups at first: F; the kind of bond: one to the solid; the earlier steps' gas: HF)", "what_changes": "the number of earlier steps on that atom, and where an atom has unlike bonds the one that breaks", "here": "0, (*N)₂(*NH)SiF, bond to *NH (a back bond)"}], "method": {"slab": "The slab was cut from the bulk crystal, with five atomic planes. Its lowest layers are held at the bulk's places, and their cut bonds are capped with H. Its top was annealed with the learned potential PET-MAD-S 1.6, and r²SCAN+rVV10 then chose among several forms. For this record DFT relaxed all but the 60 held atoms of the slab's 157 (Si₄₅N₆₈H₄₃F), in a periodic cell of 13.16 by 13.16 Å at 120° (1.50 nm²) that is 25 Å high.", "dft": "Plane-wave PAW DFT, with a cutoff of 570 eV (around which the plane waves fade out), the Γ point alone, Gaussian smearing of 0.01 eV and a dipole correction. Each gas is one molecule in a box, at the same cutoff. Structures were converged on r²SCAN+rVV10's own forces, to 0.03 eV/Å unless a doubt says otherwise, by our optimiser, in which a learned potential only chooses the next point. Each energy is then a single point with a search for lower electronic states, magnetic ones included. The values in HSE06-D3(BJ), rev-vdW-DF2, RPBE and ωB97M-V are such single points on r²SCAN+rVV10's structures, and not those methods' own minima or saddles. RPBE has no dispersion term, so can put a state that dispersion binds, as it does a large adsorbed molecule, far too high.", "search": "Paths were searched with the potential PET-MAD (PET-MAD-S 1.6, learned from r²SCAN without spin), with D3(BJ) added. From 1 choice of reacting atoms it relaxed 177 poses with the bonds half made, tried to climb from 26 of them to saddles, and drove the bonds from 16 other starts, and found 42 paths, repeats included. 4 of the lowest paths were then tried in DFT. The record gives one that runs downhill from the gas if there is one, and otherwise the lowest, preferring those without side reactions. Each saddle has a negative curvature in DFT, and was followed down on both sides. A lower path, or another reaction altogether, may exist. Any barrier between the gas and the path's start wasn't searched for in DFT. Beside those counts, a second search from 34 new starts, with another learned potential, offered DFT one further path. The path that is given came from it. The lowest product was also sought by a second search, from new starts. DFT also relaxed an adsorbed form that was built from a like step's. That gave the adsorbed complex.", "clusters": "A value “on a cluster” is the slab's in ωB97M-V, plus the named method's less ωB97M-V's on H10FN3OSi2, which is cut from each structure around the reacting atoms, with H on its 7 cut bonds. A gas is its own cluster. Those runs are the DFT code's, all-electron and scalar-relativistic, with the functionals in x2c-TZVPPall with added diffuse functions, and with no counterpoise correction. CCSD(T) is on restricted Hartree–Fock orbitals, with a frozen core and frozen natural orbitals, in x2c-TZVPPall, and MP2 adds the step to x2c-QZVPPall with diffuse functions, without extrapolating. Whatever the cluster leaves out, such as most of a molecule's binding by dispersion, stays the hybrid's. As a test of the cut, the change from r²SCAN+rVV10 to ωB97M-V in the barrier differs by 0.03 eV between cluster and slab, or 2% of that value.", "zero_point_terms": "They are harmonic, from the vibrations of 10 atoms at and around the reacting bonds, with all the others held.", "warnings": "The optimiser's points go through the program's interface for dynamics, which can warn of a trajectory's energy whenever the search jumps to an unrelated structure. A real change of electronic state at a given structure shows against its single point, and is then listed as a doubt."}, "known_errors": ["Where 17 saddles from the same search were set against experiments, mostly for small molecules on silicon and metals, r²SCAN+rVV10's energy from the gas was off by 0.38 eV on average (70% of their mean size), and too low in 16. Against seven measured activation energies of eliminations from silanes, halodisilanes and germanes in the gas, r²SCAN+rVV10 with zero-point terms was off by 0.18 eV on average (8%), and missed our mark on the changes between like reactions (0.28 eV off, or about 100% of their mean size). On those molecules ωB97M-V (7%) and CCSD(T) (5%) met our marks. The highest step of one atom's removal didn't predict the measured activation energies of eight whole etches of Si and SiO₂, and missed our mark. Three of those, all by halogens or their atoms, had a stage for which no path to a stable product was found, and the other five were off by 0.8 eV on average (about 80%).", "In a random 44 steps with a whole barrier, a harder search from another seed moved that by a mean 0.04 eV (3%), and lowered no highest saddle by over 0.05 eV, but in two it found only a barrier 0.3 or 0.5 eV (5 or 48%) higher. Of eight with a partial or stray path, it lowered one by 1.05 eV (75% of those barriers' mean). Of 11 with no barrier, it gave a saddle in one. ", "Energies are electronic ones, extrapolated to no smearing, with no zero-point, thermal or entropy terms and no spin–orbit coupling. They hold for this slab and coverage, and the slab's size wasn't varied for this case."], "doubts": ["The crystal's own narrow channels run straight through the slab, to its held back."], "reacting_bonds": {"mechanism_searched": "The reacting Si atom gains OH, and its N gains H. The learned potential found no product in which those two stay apart, so they may keep a dative bond (···).", "site_and_mechanism": "directly", "bonds_to_form": ["Si85–O158", "N99–H159"], "bonds_to_break": ["O158–H159"], "bonds_free_to_break_or_stay": ["Si85–N99"]}, "outcome": "One saddle was found on the path.", "values": [{"quantity": "barrier", "definition": "The energy of the saddle less that of the adsorbed complex. The path itself starts 0.18 eV above the latter, and no barrier between those two was calculated.", "eV": {"r²SCAN+rVV10": 1.75, "CCSD(T) on a cluster": 1.96, "HSE06-D3(BJ)": 1.81, "rev-vdW-DF2": 1.69, "RPBE": 2.02, "ωB97M-V": 1.89}, "agreement": "The slab's 4 methods with dispersion span 0.20 eV, or 11% of r²SCAN+rVV10's value.", "zero_point_term_to_add_eV": {"r²SCAN+rVV10": -0.1}}, {"quantity": "saddle's energy from the gas", "definition": "The energy of the saddle less that of the reactants apart. It's negative where the saddle lies below the gas's level.", "eV": {"r²SCAN+rVV10": 1.21, "CCSD(T) on a cluster": 1.49, "HSE06-D3(BJ)": 1.32, "rev-vdW-DF2": 1.24, "RPBE": 1.96, "ωB97M-V": 1.41}, "agreement": "The slab's 4 methods with dispersion agree on the sign, and span 0.20 eV, or 17% of r²SCAN+rVV10's value. RPBE, without dispersion, has the same sign as r²SCAN+rVV10.", "zero_point_term_to_add_eV": {"r²SCAN+rVV10": 0.01}}, {"quantity": "reverse barrier", "definition": "The energy of the saddle less that of the path's end.", "eV": {"r²SCAN+rVV10": 0.67, "CCSD(T) on a cluster": 0.81, "HSE06-D3(BJ)": 0.67, "rev-vdW-DF2": 0.63, "RPBE": 0.72, "ωB97M-V": 0.77}, "agreement": "The slab's 4 methods with dispersion span 0.14 eV, or 21% of r²SCAN+rVV10's value.", "zero_point_term_to_add_eV": {"r²SCAN+rVV10": -0.15}}, {"quantity": "adsorption energy", "definition": "The energy of the adsorbed complex less that of the reactants apart. It's negative where the gas binds, before it reacts. Only places near the reacting sites were searched.", "eV": {"r²SCAN+rVV10": -0.54, "CCSD(T) on a cluster": -0.47, "HSE06-D3(BJ)": -0.48, "rev-vdW-DF2": -0.45, "RPBE": -0.06, "ωB97M-V": -0.48}, "agreement": "The slab's 4 methods with dispersion agree on the sign, and span 0.09 eV, or 17% of r²SCAN+rVV10's value. RPBE, without dispersion, has the same sign as r²SCAN+rVV10.", "zero_point_term_to_add_eV": {"r²SCAN+rVV10": 0.1}}, {"quantity": "reaction energy", "definition": "The energy of the path's end less that of the reactants apart. It's negative where the step releases energy. The product is the minimum in which this path ends, and may not be the lowest.", "eV": {"r²SCAN+rVV10": 0.54, "CCSD(T) on a cluster": 0.68, "HSE06-D3(BJ)": 0.65, "rev-vdW-DF2": 0.61, "RPBE": 1.23, "ωB97M-V": 0.64}, "agreement": "The slab's 4 methods with dispersion agree on the sign, and span 0.11 eV, or 20% of r²SCAN+rVV10's value. RPBE, without dispersion, has the same sign as r²SCAN+rVV10.", "zero_point_term_to_add_eV": {"r²SCAN+rVV10": 0.16}}], "rate_constants": {"about": "log₁₀ of rates in s⁻¹ over one saddle at one site, by harmonic transition-state theory. Each takes its method's energies, and r²SCAN+rVV10's quantum vibrations of the atoms that the zero-point terms cover, with those under 50 cm⁻¹ raised to that. The spread is that of the methods with dispersion. It isn't the whole error, since tunnelling, other paths, anharmonic motion and the other atoms' entropy are left out. None is given where a barrier is too low for the theory, or from a molecule that the method binds by under 3kT. They haven't been checked against measurements, and aren't rates of growth or etching.", "tables": [{"of": "From the gas over the saddle. It's for a free site and an ideal gas at 1 Torr, and holds while adsorbed molecules mostly desorb again. None is given where they would mostly fill the site.", "rates": [{"celsius": 25, "log10_per_second": {"r²SCAN+rVV10": -18.4, "CCSD(T) on a cluster": -23.1, "HSE06-D3(BJ)": -20.3, "rev-vdW-DF2": -19.0, "RPBE": -31.0, "ωB97M-V": -21.8}, "spread_in_decades": 4.7}, {"celsius": 250, "log10_per_second": {"r²SCAN+rVV10": -9.9, "CCSD(T) on a cluster": -12.5, "HSE06-D3(BJ)": -11.0, "rev-vdW-DF2": -10.2, "RPBE": -17.1, "ωB97M-V": -11.8}, "spread_in_decades": 2.6}, {"celsius": 600, "log10_per_second": {"r²SCAN+rVV10": -5.2, "CCSD(T) on a cluster": -6.8, "HSE06-D3(BJ)": -5.9, "rev-vdW-DF2": -5.4, "RPBE": -9.5, "ωB97M-V": -6.4}, "spread_in_decades": 1.6}]}, {"of": "From the adsorbed complex over the saddle. The molecule can desorb instead, so this doesn't rank gases by how readily they react.", "rates": [{"celsius": 25, "log10_per_second": {"r²SCAN+rVV10": -15.9, "CCSD(T) on a cluster": -19.4, "HSE06-D3(BJ)": -16.7, "rev-vdW-DF2": -14.8, "RPBE": null, "ωB97M-V": -18.1}, "spread_in_decades": 4.6}, {"celsius": 250, "log10_per_second": {"r²SCAN+rVV10": -3.9, "CCSD(T) on a cluster": -5.9, "HSE06-D3(BJ)": -4.4, "rev-vdW-DF2": -3.3, "RPBE": null, "ωB97M-V": -5.2}, "spread_in_decades": 2.6}, {"celsius": 600, "log10_per_second": {"r²SCAN+rVV10": 2.5, "CCSD(T) on a cluster": 1.3, "HSE06-D3(BJ)": 2.2, "rev-vdW-DF2": 2.8, "RPBE": null, "ωB97M-V": 1.7}, "spread_in_decades": 1.5}]}, {"of": "Backwards from the path's end over the saddle.", "rates": [{"celsius": 25, "log10_per_second": {"r²SCAN+rVV10": 3.9, "CCSD(T) on a cluster": 1.5, "HSE06-D3(BJ)": 3.8, "rev-vdW-DF2": 4.5, "RPBE": 3.0, "ωB97M-V": 2.2}, "spread_in_decades": 3.0}, {"celsius": 250, "log10_per_second": {"r²SCAN+rVV10": 7.8, "CCSD(T) on a cluster": 6.5, "HSE06-D3(BJ)": 7.7, "rev-vdW-DF2": 8.2, "RPBE": 7.3, "ωB97M-V": 6.8}, "spread_in_decades": 1.7}, {"celsius": 600, "log10_per_second": {"r²SCAN+rVV10": 9.9, "CCSD(T) on a cluster": 9.1, "HSE06-D3(BJ)": 9.9, "rev-vdW-DF2": 10.1, "RPBE": 9.6, "ωB97M-V": 9.3}, "spread_in_decades": 1.0}]}]}, "notes": ["A separate search over sites and conformers found no product of this equation alone that lies more than 0.05 eV below this path's."], "states": {"about": "All of these are r²SCAN+rVV10's, unless a key names another method. An atom's number is its place in the cell, and a bonded neighbour is any atom within about 1.3 times the sum of the covalent radii, which at a saddle can be a mere contact. Energies count from the surface before the step, with any arriving gas far away. An imaginary wavenumber is from DFT's curvature along a direction that the optimiser's model gave, so its size is a lower limit. Stiff vibrations are the harmonic ones above 1300 cm⁻¹, of the atoms around the reacting bonds alone. A slab's gap and edges are those of the whole thin slab at its k-points, surface states and underside included, so they aren't the material's own. Where a molecule has no bound empty level, its LUMO is a state of its box. The dipole is the whole cell's, and is positive where its positive end is on top.", "in_order": [{"state": "the surface before the step", "is": "a minimum", "lengths_Å": {"Si85–N99": 1.7}, "stiff_vibrations_per_cm": [3405], "bonded_neighbours_Å": {"Si85": "F157 1.61, N99 1.70, N94 1.71, N79 1.72", "N99": "H132 1.02, Si85 1.70, Si72 1.72"}, "bader_charges_e": {"Si85": 3.26, "N99": -2.03}, "gap_eV": {"r²SCAN+rVV10": 3.89, "HSE06-D3(BJ)": 4.37}, "band_edges_from_the_vacuum_eV": {"r²SCAN+rVV10": {"highest_filled": -4.42, "lowest_empty": -0.54}, "HSE06-D3(BJ)": {"highest_filled": -5.02, "lowest_empty": -0.65}}, "dipole_e_Å": 0.61, "angles_deg": {"Si85–N99–Si72": 126}}, {"state": "the arriving gas", "is": "a molecule of H₂O", "lengths_Å": {"O158–H159": 0.96}, "stiff_vibrations_per_cm": [1643, 3811, 3912], "bonded_neighbours_Å": {"O158": "H159 0.96, H160 0.96", "H159": "O158 0.96"}, "bader_charges_e": {"O158": -1.14, "H159": 0.57}, "homo_lumo_gap_eV": {"r²SCAN+rVV10": 7.22, "HSE06-D3(BJ)": 7.97}}, {"state": "the adsorbed complex", "is": "a minimum off the path, the lowest that was found with the gas whole, which may lie at another site", "energy_eV": -0.54, "lengths_Å": {"O158–H159": 0.98, "H159–N134": 1.88, "H160–N148": 1.95}, "stiff_vibrations_per_cm": [1694, 3403, 3470, 3529], "bonded_neighbours_Å": {"N134": "H136 1.01, H138 1.01, Si87 1.75", "N148": "H154 1.01, H151 1.01, Si91 1.75", "O158": "H160 0.98, H159 0.98", "H159": "O158 0.98", "H160": "O158 0.98"}, "bader_charges_e": {"N134": -1.53, "N148": -1.54, "O158": -1.25, "H159": 0.59, "H160": 0.59, "sum over the atoms from the gas": -0.07}, "gap_eV": {"r²SCAN+rVV10": 4.05, "HSE06-D3(BJ)": 4.58}, "dipole_e_Å": 0.3}, {"state": "the path's start", "is": "a minimum", "energy_eV": -0.37, "lengths_Å": {"Si85–O158": 4.13, "N99–H159": 3.47, "O158–H159": 0.98, "Si85–N99": 1.7}}, {"state": "the saddle", "is": "a saddle", "energy_eV": 1.21, "lengths_Å": {"Si85–O158": 1.91, "N99–H159": 1.32, "O158–H159": 1.15, "Si85–N99": 1.85}, "angles_deg": {"H159–O158–Si85": 76, "N99–Si85–O158": 74, "O158–H159–N99": 133, "Si85–N99–H159": 74}, "imaginary_wavenumber_per_cm": 985, "stiff_vibrations_per_cm": [1508, 1920, 3235, 3359], "bonded_neighbours_Å": {"Si85": "F157 1.67, N94 1.75, N79 1.76, N99 1.85, O158 1.91", "N99": "H132 1.02, H159 1.32, Si72 1.72, Si85 1.85", "O158": "H160 0.99, H159 1.15, Si85 1.91", "H159": "O158 1.15, N99 1.32"}, "bader_charges_e": {"Si85": 3.25, "N99": -1.93, "O158": -1.36, "H159": 0.57, "sum over the atoms from the gas": -0.18}, "gap_eV": {"r²SCAN+rVV10": 3.91, "HSE06-D3(BJ)": 4.41}, "dipole_e_Å": 0.56}, {"state": "the path's end", "is": "a minimum", "energy_eV": 0.54, "lengths_Å": {"Si85–O158": 1.73, "N99–H159": 1.02, "O158–H159": 1.96, "Si85–N99": 1.93}, "stiff_vibrations_per_cm": [1639, 3133, 3333, 3846], "bonded_neighbours_Å": {"Si85": "F157 1.70, O158 1.73, N94 1.77, N79 1.80, N99 1.93", "N99": "H159 1.02, H132 1.03, Si72 1.75, Si85 1.93", "O158": "H160 0.96, Si85 1.73", "H159": "N99 1.02"}, "bader_charges_e": {"Si85": 3.26, "N99": -1.74, "O158": -1.4, "H159": 0.45, "sum over the atoms from the gas": -0.38}, "gap_eV": {"r²SCAN+rVV10": 3.78, "HSE06-D3(BJ)": 4.28}, "dipole_e_Å": 0.67}]}, "structures": {"about": "Positions in Å of the reacting groups and the atoms that hold them, with the vacuum along +z. The minima and saddles are r²SCAN+rVV10's. The slab is periodic in its plane, so two bonded atoms may be printed a cell apart.", "the path's start": "Si72 -1.16 2.41 11.56; N79 1.96 1.38 11.54; Si85 1.54 2.24 12.96; N94 2.19 3.80 13.17; N99 -0.15 2.42 12.96; H132 -0.43 3.20 13.57; F157 2.01 1.41 14.26; O158 -0.02 -0.01 16.06; H159 -0.83 0.26 15.59; H160 0.69 0.33 15.51", "the saddle": "Si72 -1.18 2.44 11.53; N79 1.93 1.35 11.59; Si85 1.61 2.09 13.16; N94 2.19 3.74 13.21; N99 -0.18 2.51 12.91; H132 -0.51 3.22 13.57; F157 2.80 1.48 14.16; O158 0.62 0.81 14.17; H159 -0.17 1.35 13.54; H160 1.01 -0.05 13.87", "the path's end": "Si72 -1.22 2.44 11.48; N79 1.88 1.35 11.62; Si85 1.60 2.04 13.26; N94 2.20 3.70 13.23; N99 -0.23 2.53 12.92; H132 -0.38 3.44 13.39; F157 2.96 1.29 13.96; O158 0.81 1.40 14.66; H159 -0.74 1.94 13.58; H160 1.44 0.92 15.18"}, "run_times": ["r²SCAN+rVV10 relaxation, with the learned potential PET-MAD choosing the steps, 9 runs (157 to 160 atoms): 33 to 162 s each on 16 vCPUs (AMD EPYC, AMD EPYC 9755, Intel Xeon).", "r²SCAN+rVV10 single point, with a search for lower electronic states, 12 runs (157 to 160 atoms): 53 to 187 s each on 16 vCPUs (AMD EPYC, AMD EPYC 9755, Intel Xeon).", "search for the lowest product with the learned potential PET-MAD and D3(BJ), 2 runs (160 atoms): 395 to 855 s each on 16 vCPUs (AMD EPYC, Intel Xeon).", "search for the step's paths with the learned potential PET-MAD and D3(BJ) (160 atoms): 1,953 s on 16 vCPUs (Intel Xeon).", "starts for a second search with the learned potential PET-MAD and D3(BJ) (160 atoms): 586 s on 8 vCPUs (AMD EPYC).", "searches for saddles and their ends with a learned potential, and not DFT (160 atoms): 42 s on one shared H100.", "single points on a second search's paths with the learned potential PET-MAD and D3(BJ) (160 atoms): 144 s on 4 vCPUs (AMD EPYC).", "r²SCAN+rVV10 relaxation of a molecule in the DFT code, with the learned potential PET-MAD choosing the steps (3 atoms): 12 s on 8 vCPUs (AMD EPYC).", "r²SCAN+rVV10 single point of a molecule in the DFT code, with a search for lower electronic states (3 atoms): 12 s on 8 vCPUs (AMD EPYC).", "r²SCAN+rVV10 search for saddles and their ends in the DFT code, with the learned potential PET-MAD choosing the steps (160 atoms): 1,028 s on 16 vCPUs (Intel Xeon).", "first guesses at the step's saddles with the learned potential PET-MAD and D3(BJ) (160 atoms): 642 s on 16 vCPUs (AMD EPYC).", "relaxations with a learned potential, and not DFT (160 atoms): 34 s on one shared H100.", "checks of the proposed structures with the learned potential PET-MAD and D3(BJ) (160 atoms): 34 s on 8 vCPUs (AMD EPYC).", "rev-vdW-DF2 single point of a molecule in the DFT code, with a search for lower electronic states (3 atoms): 13 s on 8 vCPUs (AMD EPYC).", "RPBE single point of a molecule in the DFT code, with a search for lower electronic states (3 atoms): 6 s on 8 vCPUs (AMD EPYC).", "HSE06-D3(BJ) single point of a molecule in the DFT code, with a search for lower electronic states (3 atoms): 12 s on 8 vCPUs (AMD EPYC).", "ωB97M-V single point of a molecule in the DFT code, with a search for lower electronic states (3 atoms): 32 s on 8 vCPUs (AMD EPYC).", "rev-vdW-DF2 single point, with a search for lower electronic states (157 atoms): 33 s on 16 vCPUs (AMD EPYC).", "RPBE single point, with a search for lower electronic states (157 atoms): 29 s on 16 vCPUs (AMD EPYC).", "HSE06-D3(BJ) single point, with a search for lower electronic states (157 atoms): 17 s on one H200.", "ωB97M-V single point, with a search for lower electronic states (157 atoms): 29 s on one H200.", "rev-vdW-DF2 single points on 3 structures in the DFT code, with a search for lower electronic states (160 atoms): 244 s on 16 vCPUs (AMD EPYC 9755).", "RPBE single points on 3 structures in the DFT code, with a search for lower electronic states (160 atoms): 187 s on 16 vCPUs (AMD EPYC 9755).", "HSE06-D3(BJ) single points on 3 structures in the DFT code, with a search for lower electronic states (160 atoms): 66 s on one H100.", "ωB97M-V single points on 3 structures in the DFT code, with a search for lower electronic states (160 atoms): 81 s on one H100.", "r²SCAN+rVV10 force constants by finite differences in the DFT code, 4 runs (157 to 160 atoms): 284 to 1,013 s each on 16 vCPUs (AMD EPYC, AMD EPYC 9755).", "r²SCAN+rVV10 force constants by finite differences in the DFT code (3 atoms): 34 s on 8 vCPUs (AMD EPYC).", "single points of a molecule or a capped cluster in HSE06-D3(BJ), ωB97M-V, r²SCAN+rVV10, in a triple-zeta basis, in the DFT code, 5 runs (3 to 17 atoms): 4 to 16 s each on 8 vCPUs (AMD EPYC, AMD EPYC 9755).", "CCSD(T) of a molecule or a capped cluster in a triple-zeta basis, with MP2 in a quadruple-zeta one, in the DFT code, 4 runs (14 to 17 atoms): 20 to 62 s each on 16 vCPUs (AMD EPYC, AMD EPYC 9755).", "CCSD(T) of a molecule or a capped cluster in a triple-zeta basis, with MP2 in a quadruple-zeta one, in the DFT code (3 atoms): 4 s on 8 vCPUs (AMD EPYC)."]}